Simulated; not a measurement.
{"molecule": "TaCl2(NMe2)", "what": "The cross section and rate for the ionisation of dichloro(dimethylamido)tantalum by electrons, with its polarisability, in the gas", "formula": "C2H6Cl2NTa", "ligands": {"NMe2": "dimethylamido"}, "about": "Each species is calculated as one molecule in vacuum, in its lowest form found. Molecules are chosen to fill series, and some have never been made.", "series": ["The ions of MCl2(NMe2), in the gas", "The ions of TaCl2X, in the gas", "The ions of TaClₙ(NMe2), in the gas", "The ions of TaCl₃₋ₙ(NMe2)ₙ, in the gas"], "method": {"structure": "The lowest form found of the neutral, a singlet, from starts that the learned potential OrbMol-v2 proposed. It was relaxed in ωB97X-D3(BJ), in PySCF.", "cross_section": "The binary-encounter-Bethe (BEB) model of Kim and Rudd (Phys. Rev. A 50, 3954), a formula with no fitted constant, on the binding and kinetic energies of Hartree–Fock orbitals from PySCF 2.15.1. Those are in def2-TZVP. The level with the largest share (94%) of the orbital that ωB97X-D3(BJ)'s ion lacks is moved to ωB97M-V's vertical ionisation energy, as is any that lies above that, and the others keep Hartree–Fock's energies, which are often too deep. The rates depend strongly on those levels, so they're rougher than the peak. It's the total over all the ions that a collision gives, but leaves out excitation followed by autoionisation. Orbitals of like energies are listed together. Atoms beyond Ne have that basis uncontracted, and SBKJC core potentials, after Huo and Kim (Chem. Phys. Lett. 319, 576). Ionisation from those cores is left out.", "on_G₀W₀'s_levels": "The same sum, on ωB97X-D3(BJ)'s orbitals in that basis, with their binding energies from PySCF's G₀W₀ (density-fitted, by analytic continuation), and with no level moved. Each estimates a band of the photoelectron spectrum, without spin–orbit coupling, though beyond about 20 eV a real band often breaks up into satellites. Levels that DFT puts deeper than 40 eV only keep DFT's energies, and are marked so. A level's make-up is Löwdin's, in the free atoms' orbitals. Each spin has levels of its own, which only roughly stand for the ion's multiplets.", "dipole_and_polarisability": "ωB97M-V without its VV10 term, in PySCF, with all electrons in x2c-TZVPPall and diffuse functions. The polarisability is the electronic part alone, from the dipole in small static fields."}, "checks_against_measurements": ["On 1 measured peak cross section of a transition metal's compound, BEB on Hartree–Fock's levels is off by 0.30 Å² (2.0%), but that is too few to judge. BEB on G₀W₀'s levels is off by 9.7%.", "The rates, and the cross sections away from the peak, aren't checked.", "On 23 measured first photoelectron bands of transition metals' compounds (mostly closed shells), G₀W₀ is off by a mean of 0.25 eV (2.6%) and at most 0.7 eV, which passes the limit of 5% that was set beforehand. Their deeper levels aren't checked.", "On 16 measured polarisabilities (of hydrides, halides, three metallocenes and OsO4), ωB97M-V is off by a mean of 0.31 Å³ (3.6%), which passes the limit of 6% that was set beforehand, as do its trends. It had no case like this one, so this counts as unchecked."], "doubts": ["Some of these results are doubtful; see the notes after them."], "vertical_ionisation_energy_eV": {"ωB97M-V": 6.66, "PBE0-D3(BJ)": 6.48, "r²SCAN-D4": 6.44, "B2GP-PLYP-D3(BJ)": 6.45, "CCSD(T)": 6.54}, "Hartree–Fock_orbitals_[binding_eV,kinetic_eV,electrons]": [[8.0, 33.0, 2, "moved to the ionisation energy"], [10.6, 39.1, 2], [12.6, 28.8, 2], [12.7, 22.9, 4], [13.1, 22.6, 2], [13.7, 26.8, 2], [14.1, 34.7, 2], [14.5, 25.1, 2], [14.8, 33.2, 2], [15.5, 27.8, 2], [17.2, 34.3, 2], [17.6, 26.5, 2], [18.1, 30.2, 2], [23.3, 40.8, 2], [26.7, 37.0, 2], [29.1, 15.8, 4], [32.9, 47.7, 2], [49.2, 46.8, 2], [50.2, 45.7, 4], [88.6, 35.8, 2], [306.8, 435.9, 4], [423.7, 601.9, 2]], "BEB_cross_section_Å²": {"8 eV": 0.461, "10 eV": 1.12, "12 eV": 1.8, "15 eV": 3.63, "20 eV": 7.78, "30 eV": 13.4, "50 eV": 17.9, "70 eV": 18.7, "100 eV": 18.0, "200 eV": 14.1, "500 eV": 8.22, "1000 eV": 4.96}, "its_peak": {"eV": 71, "Å²": 18.7}, "BEB_rate_coefficient_for_Maxwellian_electrons_m³_per_s": {"kT = 2 eV": {"value": 1.3e-15, "with_the_methods'_highest_and_lowest_ionisation_energies": [1.3e-15, 1.5e-15]}, "kT = 3 eV": {"value": 6.6e-15, "with_the_methods'_highest_and_lowest_ionisation_energies": [6.6e-15, 7.2e-15]}, "kT = 5 eV": {"value": 3.2e-14, "with_the_methods'_highest_and_lowest_ionisation_energies": [3.2e-14, 3.4e-14]}, "kT = 10 eV": {"value": 1.4e-13, "with_the_methods'_highest_and_lowest_ionisation_energies": [1.4e-13, 1.5e-13]}}, "on_G₀W₀'s_levels": {"G₀W₀_levels_[binding_eV,kinetic_eV,electrons,make-up]": [[6.5, 30.0, 2, "69% Ta 5d, 27% Ta 6s"], [9.8, 40.2, 2, "60% N 2p"], [11.9, 31.2, 2, "67% Cl 3p"], [12.0, 23.4, 4, "95% Cl 3p"], [12.2, 22.8, 2, "86% Cl 3p"], [12.9, 27.4, 2, "82% Cl 3p"], [13.2, 33.9, 2, "26% Cl 3p, 22% N 2p"], [13.6, 25.5, 2, "79% Cl 3p"], [14.1, 33.3, 2, "53% C 2p, 33% H 1s"], [14.8, 28.4, 2, "60% C 2p, 37% H 1s"], [16.1, 35.5, 2, "45% C 2p, 29% N 2p"], [16.4, 26.9, 2, "51% C 2p, 24% H 1s"], [16.8, 30.4, 2, "44% C 2p, 24% N 2p"], [20.9, 41.9, 2, "31% H 1s, 24% C 2s"], [23.8, 38.3, 2, "47% C 2s, 30% H 1s"], [24.6, 15.9, 4, "90% Cl 3s"], [28.2, 48.4, 2, "43% N 2s, 25% C 2s"], [44.7, 46.8, 2, "100% Ta 5p", "DFT's"], [45.7, 45.9, 4, "97% Ta 5p", "DFT's"], [79.8, 36.5, 2, "98% Ta 5s", "DFT's"], [280.9, 435.5, 4, "99% C 1s", "DFT's"], [392.9, 601.4, 2, "100% N 1s", "DFT's"]], "BEB_cross_section_Å²": {"8 eV": 0.6, "10 eV": 1.35, "12 eV": 2.2, "15 eV": 4.77, "20 eV": 9.48, "30 eV": 15.7, "50 eV": 20.3, "70 eV": 21.0, "100 eV": 20.1, "200 eV": 15.6, "500 eV": 8.98, "1000 eV": 5.4}, "its_peak": {"eV": 68, "Å²": 21.0}, "BEB_rate_coefficient_for_Maxwellian_electrons_m³_per_s": {"kT = 2 eV": 1.7e-15, "kT = 3 eV": 8.4e-15, "kT = 5 eV": 3.9e-14, "kT = 10 eV": 1.7e-13}, "agreement": "Its first level, at 6.47 eV, is 1% below ωB97M-V's vertical ionisation energy without its spin–orbit shift. Its peak is 12% above that on Hartree–Fock's levels, and its rate at kT = 3 eV is 26% above theirs."}, "in_ωB97M-V": {"dipole_moment_D": 3.63, "mean_polarisability_Å³": 16.8}, "atoms_in_ωB97X-D3(BJ)_Å": "Ta 0.000 0.000 0.000; Cl -1.824 0.247 -1.347; Cl 0.113 0.638 2.187; C 1.632 -1.231 -2.160; N 1.563 -0.811 -0.767; C 2.781 -1.061 -0.010; H 1.820 -2.308 -2.225; H 2.435 -0.699 -2.681; H 0.692 -1.017 -2.673; H 2.667 -0.725 1.023; H 3.626 -0.522 -0.453; H 3.011 -2.132 0.002", "notes_on_the_results": {"doubts": ["The methods disagree on the spin of TaCl2(NMe2): the triplet is lower in PBE0-D3(BJ), by up to 0.02 eV. The relaxed TaCl2(NMe2) is taken as the singlet in every method.", "In ωB97M-V, TaCl2(NMe2) is a mixture of spins (⟨S²⟩ is 0.37, against 0.00 for a pure singlet), and no energy is corrected for that."]}, "run_times": ["ωB97X-D3(BJ) relaxations of a neutral species, with its vibrations, and its single points in four functionals and with spin–orbit coupling, and its ions at that structure, its Hartree–Fock orbitals and its dipole in small fields, in PySCF (12 atoms): 1,741 s on 8 vCPUs (Intel Xeon).", "ωB97X-D3(BJ) single points of a neutral and its cation, with the neutral's Hartree–Fock orbitals and G0W0 levels, in PySCF (12 atoms): 256 s on 8 vCPUs (AMD EPYC)."]}